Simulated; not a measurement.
{"formula": "SiC", "space_group": "F-43m", "property": "relaxed structure and ground state", "method": {"name": "PBE+D3", "program": "dft", "in_general": "The crystal is relaxed with density functional theory in a plane-wave PAW code, using PBE+D3, with spin. That is PBE, a GGA functional, with the D3(BJ) correction for dispersion forces. DFT starts from a learned potential's guess (PET-MAD or PET-OMat) where that lies near the starting structure, and from the starting structure too where the guess goes far. A few collinear magnetic orders are tried wherever a moment survives, and the relaxation keeps the starting symmetry unless such an order lowers it. All this is at 0 K, for perfectly ordered crystals, without zero-point energy, spin–orbit coupling or a Hubbard U."}, "structure": {"cell": {"a": 4.349}, "sites": [["Si", "4a", 0, 0, 0], ["C", "4c", 0.25, 0.25, 0.25]], "relaxed_in": "PBE+D3", "starting_structure": "a measured one from the Crystallography Open Database", "before_relaxation": {"space_group": "F-43m", "cell": {"a": 4.358}, "sites": [["Si", "4a", 0, 0, 0], ["C", "4c", 0.25, 0.25, 0.25]]}}, "values": {"volume_Å3_per_atom": 10.28, "density_g_per_cm3": 3.24, "formation_energy_eV_per_atom": -0.277, "band_gap_eV": 1.35, "least_direct_gap_eV": 4.55, "magnetic_order": "none"}, "measured": ["Measured at an unlisted temperature: a = 4.358 Å (Burdick and Owen, Journal of the American Chemical Society, 1918; COD 1011031). Cells that old were often given in kX units, and so may be 0.2% too short. The relaxed volume is 0.6% smaller."], "notes_on_the_results": {"notes": ["Relaxed SiC: space group F-43m, 2 atoms in the primitive cell, 10.28 Å³ per atom, 3.24 g/cm³", "Neighbours: Si has 4 C at 1.88 Å [SiC₄ tetrahedron]. C has 4 Si at 1.88 Å. The shortest Si–Si distance is 3.07 Å.", "Formation energy: −0.277 eV per atom, from Si (space group Fd-3m) and graphite (space group P6_3/mmc).", "Magnetism: no moments survive from a start with parallel spins.", "Band gap (PBE+D3): 1.35 eV, indirect, from Γ to X. The least direct gap is 4.55 eV, at X."]}, "run_times": {"this_calculation": ["PBE+D3 single point, 2 runs (2 atoms): 1 s (432 k-points, spin-polarised) and 1 s (12×12×12 k-mesh) on 4 vCPUs (Intel Xeon).", "PBE+D3 relaxation (2 atoms, 432 k-points, 4 steps): 2 s on 4 vCPUs (Intel Xeon).", "PBE+D3 single point with band energies, 4 runs (2 atoms, 432 k-points): from 1 s (bands at 108 k-points) to 1 s (bands at 4 k-points) on 4 vCPUs, summing to 4 s.", "s-dftd3, D3 dispersion energies at several volumes (2 atoms): 1 s on 4 vCPUs (AMD EPYC).", "Together these used 36 vCPU-seconds."]}}